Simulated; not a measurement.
{"material": "I4₁/amd Sn(100) on Pm-3m NbIr₃(100)", "family": "joints between two conductors", "design": {"substrate": "NbIr3", "film": "Sn", "fit": 1}, "method": "One abrupt interface between two stoichiometric slabs in vacuum, at 0 K, with the film strained to the substrate. Indices are on the axes of each space group's standard setting. Each crystal was relaxed beforehand in r²SCAN+rVV10 in VASP. The learned potential PET-MAD ranked its faces and endings, and with D3 chose the arrangement, and but for magnetic metals and some other magnets set the film's thinning and inner displacements and each slab's far face, which DFT holds as they are. r²SCAN+rVV10 in our DFT code (PAW, 480 eV, dipole correction) relaxed up to 6 Å on each side of the interface, and the same atoms of each slab alone, for up to three pairs of endings. The values are those of the pair with the highest work of separation less the cost of its two cuts, which is the potential's less what the bare slabs gain in DFT.", "check_against_measurements": {"summary": "The works were compared with published values for 30 pairs. The 6 pairs of solid elements, whose values rest on estimated surface energies, were 0.27 J/m² off (root mean square), but the 24 of a metal on a carbide, nitride or boride, mostly measured as liquid drops and then raised by 28% (the median by which the solid metals' calculated surface energies exceed their liquids' measured surface tensions), were 1.3 J/m² too high on average, and their differences hardly beat predicting none (1.15 against 1.26 J/m²). The work functions of 41 faces, nearly all of elements, were 0.31 eV off, and 0.11 eV too low on average. Works between other compounds, and the distance, are unchecked. About a fifth of the library was added after this comparison: most of its magnets, ordered alloys and semimetals, every crystal of over 24 atoms, and those with Pr, Nd or a noble gas.", "properties": {"work of separation": {"bar": "missed, with an error in a change of 1.18 J/m², against a bar of 0.45 and 1.44 for predicting no change", "least_change_taken_as_resolved": "1.45 J/m²"}, "contact potential": {"bar": "missed, with an error in a change of 0.41 eV, against a bar of 0.30 and 0.82 for predicting no change", "least_change_taken_as_resolved": "0.45 eV"}}}, "warnings": ["Nothing tests whether the two crystals would react, or whether this interface could be grown. Other faces, endings or oxygen contents can give very different values."], "caution": "Some of these results are doubtful; see the notes after them.", "substrate": {"formula": "NbIr3", "space_group": "Pm-3m", "lattice_lengths_A": [3.888, 3.888, 3.888], "face": "(100)", "cells_in_the_ending": 1, "outer_planes_before_relaxing": "Ir₂, NbIr at 1.9 Å", "bare_work_function_eV": 5.03}, "film": {"formula": "Sn", "space_group": "I4_1/amd", "lattice_lengths_A": [5.836, 5.836, 3.185], "face": "(100)", "cells_in_the_ending": 1, "outer_planes_before_relaxing": "Sn₂, Sn₂ at 2.9 Å", "note": "The lattice lengths are the unstrained crystal's, and the bare levels the strained film's.", "bare_work_function_eV": 4.08}, "fit": "5 cells of Sn(100) on 6 of NbIr₃(100), with [01-2] along [012], in 90.7 Å² and 112 atoms; the film is strained by +1.3% and −3.7% in the plane and +1.6% along its normal", "values": {"work_of_separation_J_per_m2": 3.79, "shortest_distance_across_A": 2.66, "contact_potential_eV": -0.94}, "standard_errors": {}, "definitions": {"work_of_separation_J_per_m2": "The energy to part the interface into two relaxed slabs, with the film still strained.", "shortest_distance_across_A": "The shortest distance between an atom of the substrate and one of the film.", "contact_potential_eV": "The film's work function less the substrate's, on the bare faces that join."}, "search": ["the learned potential PET-MAD, with D3's dispersion, relaxed 32 placings of 2 pairs of endings, and has a work of separation of 3.75 J/m² for this one", "NbIr₃ ends, before relaxing and in one cell of its face, in Ir₂, NbIr at 1.9 Å", "Sn ends, before relaxing and in one cell of its face, in Sn₂, Sn₂ at 2.9 Å"], "other_endings": ["in the same DFT with NbIr₃ ending in NbIr, Ir₂ at 1.9 Å, which ranks 0.46 J/m² behind: contact potential −0.96 eV and work of separation 3.35 J/m² (its joined cell's furthest atom, of Sn, moved 0.41 Å; less sure, for a slab that may have changed form)"], "bonding": "shortest distance across 2.66 Å (Sn–Ir, the film's atom first); contacts within 1.17 times their covalent radii and 0.7 Å of both atoms' shortest: Sn–Ir 35.3 per nm² at 2.66–2.95 Å", "structure": {"cell_A": [[3.888, 7.776, 0.0], [-7.776, 7.776, 0.0], [0.0, 0.0, 34.56]], "symbols": "Nb Ir Ir Ir Nb Ir Ir Ir Nb Ir Ir Ir Nb Ir Ir Ir Nb Ir Ir Ir Nb Ir Ir Ir Nb Ir Ir Ir Nb Ir Ir Ir Nb Ir Ir Ir Nb Ir Ir Ir Nb Ir Ir Ir Nb Ir Ir Ir Nb Ir Ir Ir Nb Ir Ir Ir Nb Ir Ir Ir Nb Ir Ir Ir Nb Ir Ir Ir Nb Ir Ir Ir Sn Sn Sn Sn Sn Sn Sn Sn Sn Sn Sn Sn Sn Sn Sn Sn Sn Sn Sn Sn Sn Sn Sn Sn Sn Sn Sn Sn Sn Sn Sn Sn Sn Sn Sn Sn Sn Sn Sn Sn", "substrate_atoms": 72, "positions_from_the_learned_potential_A": [[-3.88, 3.89, 6.91], [-1.94, 5.83, 6.92], [-3.89, 5.83, 8.79], [-1.94, 3.89, 8.79], [-3.89, 3.89, 10.8], [-1.94, 5.83, 10.75], [-3.88, 5.83, 12.69], [-1.94, 3.89, 12.69], [-3.89, 3.89, 14.68], [-1.94, 5.83, 14.69], [-3.9, 5.82, 16.57], [-1.96, 3.87, 16.57], [-3.88, 7.77, 6.91], [-1.94, 9.71, 6.92], [-3.89, 9.71, 8.79], [-1.94, 7.77, 8.79], [-3.89, 7.78, 10.8], [-1.94, 9.72, 10.75], [-3.89, 9.71, 12.68], [-1.95, 7.77, 12.69], [-3.89, 7.78, 14.7], [-1.96, 9.7, 14.64], [-3.87, 9.74, 16.56], [-1.93, 7.79, 16.57], [-3.88, 11.66, 6.91], [-1.94, 13.6, 6.92], [-3.89, 13.6, 8.79], [-1.94, 11.66, 8.79], [-3.89, 11.66, 10.8], [-1.94, 13.61, 10.75], [-3.89, 13.61, 12.68], [-1.94, 11.66, 12.68], [-3.89, 11.67, 14.67], [-5.81, 5.85, 14.64], [-3.89, 13.61, 16.47], [-1.94, 11.66, 16.47], [-7.77, 7.77, 6.91], [-5.83, 9.71, 6.92], [0.0, 1.94, 8.79], [-5.83, 7.77, 8.79], [-7.77, 7.78, 10.8], [-5.83, 9.72, 10.75], [0.01, 1.95, 12.68], [-5.83, 7.78, 12.68], [3.89, 7.78, 14.67], [-5.83, 9.72, 14.69], [-0.01, 1.93, 16.56], [-5.84, 7.76, 16.57], [0.01, 3.89, 6.91], [1.95, 5.83, 6.92], [0.0, 5.83, 8.79], [-5.83, 11.66, 8.79], [0.0, 3.89, 10.8], [1.94, 5.83, 10.75], [-0.0, 5.83, 12.69], [1.94, 3.88, 12.68], [-0.0, 3.89, 14.71], [1.92, 5.81, 14.64], [0.02, 5.85, 16.57], [-5.82, 11.68, 16.56], [0.01, 7.77, 6.91], [1.95, 9.71, 6.92], [0.0, 9.71, 8.79], [1.95, 7.77, 8.79], [0.0, 7.78, 10.8], [1.94, 9.72, 10.75], [0.0, 9.72, 12.68], [1.94, 7.78, 12.68], [0.0, 7.78, 14.68], [-1.92, 1.96, 14.64], [0.0, 9.72, 16.47], [1.95, 7.78, 16.47], [-4.63, 10.76, 27.65], [-2.34, 13.39, 27.65], [-2.3, 13.05, 24.69], [-4.68, 11.09, 24.69], [-4.63, 10.74, 21.76], [-2.34, 13.39, 21.61], [-2.21, 13.33, 18.54], [-4.7, 10.86, 18.84], [-3.85, 7.65, 27.65], [-1.56, 10.28, 27.65], [-1.52, 9.94, 24.69], [-3.9, 7.98, 24.69], [-3.86, 7.64, 21.64], [-1.59, 10.27, 21.62], [-1.67, 9.98, 18.54], [-3.89, 7.79, 18.55], [-3.08, 4.54, 27.65], [-0.78, 7.17, 27.65], [-0.74, 6.83, 24.69], [-3.13, 4.87, 24.69], [-3.1, 4.48, 21.75], [-0.76, 7.23, 21.76], [-0.85, 6.92, 18.86], [-3.04, 4.75, 18.86], [1.59, 9.2, 27.65], [-0.0, 4.06, 27.65], [0.04, 3.72, 24.69], [1.54, 9.53, 24.69], [1.61, 9.21, 21.61], [-0.02, 4.06, 21.63], [0.01, 3.88, 18.55], [1.67, 9.46, 18.54], [2.37, 6.09, 27.65], [-7.0, 8.72, 27.65], [-6.96, 8.38, 24.69], [2.32, 6.42, 24.69], [2.36, 6.09, 21.61], [-7.02, 8.74, 21.76], [-6.96, 8.59, 18.84], [2.21, 6.12, 18.54]], "relaxed_positions_A": [[-3.88, 3.89, 6.91], [-1.94, 5.83, 6.92], [-3.89, 5.83, 8.79], [-1.94, 3.89, 8.79], [-3.89, 3.89, 10.8], [-1.94, 5.83, 10.75], [-3.88, 5.84, 12.69], [-1.94, 3.89, 12.69], [-3.88, 3.89, 14.69], [-1.94, 5.83, 14.68], [-3.91, 5.82, 16.57], [-1.96, 3.87, 16.57], [-3.88, 7.77, 6.91], [-1.94, 9.71, 6.92], [-3.89, 9.71, 8.79], [-1.94, 7.77, 8.79], [-3.89, 7.78, 10.8], [-1.94, 9.72, 10.75], [-3.89, 9.71, 12.69], [-1.95, 7.77, 12.69], [-3.89, 7.77, 14.71], [-1.96, 9.71, 14.64], [-3.87, 9.73, 16.56], [-1.93, 7.79, 16.57], [-3.88, 11.66, 6.91], [-1.94, 13.6, 6.92], [-3.89, 13.6, 8.79], [-1.94, 11.66, 8.79], [-3.89, 11.66, 10.8], [-1.94, 13.61, 10.75], [-3.89, 13.61, 12.69], [-1.94, 11.66, 12.69], [-3.89, 11.66, 14.69], [-5.82, 5.84, 14.64], [-3.89, 13.61, 16.48], [-1.94, 11.66, 16.47], [-7.77, 7.77, 6.91], [-5.83, 9.71, 6.92], [0.0, 1.94, 8.79], [-5.83, 7.77, 8.79], [-7.77, 7.78, 10.8], [-5.83, 9.72, 10.75], [0.01, 1.95, 12.69], [-5.82, 7.78, 12.69], [3.89, 7.78, 14.69], [-5.83, 9.72, 14.68], [-0.02, 1.93, 16.56], [-5.85, 7.76, 16.57], [0.01, 3.89, 6.91], [1.95, 5.83, 6.92], [0.0, 5.83, 8.79], [-5.83, 11.66, 8.79], [0.0, 3.89, 10.8], [1.94, 5.83, 10.75], [-0.01, 5.83, 12.69], [1.94, 3.88, 12.69], [-0.0, 3.89, 14.71], [1.93, 5.82, 14.64], [0.02, 5.85, 16.57], [-5.82, 11.68, 16.56], [0.01, 7.77, 6.91], [1.95, 9.71, 6.92], [0.0, 9.71, 8.79], [1.95, 7.77, 8.79], [0.0, 7.78, 10.8], [1.94, 9.72, 10.75], [0.0, 9.72, 12.69], [1.95, 7.77, 12.69], [-0.0, 7.77, 14.69], [-1.93, 1.96, 14.64], [0.0, 9.72, 16.47], [1.95, 7.78, 16.47], [-4.64, 10.75, 27.67], [-2.34, 13.38, 27.67], [-2.3, 13.04, 24.71], [-4.68, 11.08, 24.71], [-4.61, 10.72, 21.76], [-2.34, 13.41, 21.57], [-2.19, 13.35, 18.52], [-4.74, 10.82, 18.87], [-3.86, 7.64, 27.67], [-1.56, 10.27, 27.67], [-1.52, 9.93, 24.71], [-3.91, 7.97, 24.71], [-3.84, 7.62, 21.58], [-1.6, 10.27, 21.58], [-1.68, 9.97, 18.52], [-3.89, 7.78, 18.55], [-3.08, 4.53, 27.67], [-0.79, 7.16, 27.67], [-0.75, 6.82, 24.71], [-3.13, 4.86, 24.71], [-3.14, 4.44, 21.75], [-0.74, 7.25, 21.75], [-0.88, 6.9, 18.88], [-3.0, 4.77, 18.88], [1.58, 9.19, 27.67], [-0.01, 4.05, 27.67], [0.03, 3.71, 24.71], [1.54, 9.52, 24.71], [1.62, 9.19, 21.57], [-0.03, 4.07, 21.58], [0.0, 3.88, 18.55], [1.69, 9.47, 18.52], [2.36, 6.08, 27.67], [-7.01, 8.71, 27.67], [-6.97, 8.37, 24.71], [2.31, 6.41, 24.71], [2.35, 6.05, 21.57], [-7.04, 8.74, 21.76], [-6.91, 8.63, 18.87], [2.2, 6.1, 18.52]], "largest_force_eV_per_A": 0.016}, "notes_on_the_results": {"warnings": ["In the joined cell, through much of the slab of Sn, some distances between neighbours have changed by about 0.4 Å beyond any strain, so it may no longer have the structure that is named."]}, "run_times": ["structure search with the learned potential PET-MAD and D3 (112 atoms): 195 s on 16 vCPUs (AMD EPYC).", "r²SCAN+rVV10 relaxation of a slab in our DFT code, 5 runs (40 to 112 atoms): 39 to 226 s each on 16 vCPUs (AMD EPYC, Intel Xeon).", "r²SCAN+rVV10 single point of a slab in our DFT code, 5 runs (40 to 112 atoms): 79 to 717 s each on 16 vCPUs (AMD EPYC, Intel Xeon)."]}